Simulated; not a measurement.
{"formula": "FeSi2", "space_group": "Cmce", "property": "point defect", "of": {"defect": "Si vacancy", "site": ["Si", "16g", 0.1282, 0.2265, 0.4506]}, "method": {"name": "DD-RSH-CAM supercell at one k-point, with the atoms relaxed from where r²SCAN left them after a search in PBEsol, and corrected for its size, with r²SCAN's changes of energy in a larger supercell of 144 atoms", "program": "VASP 6.6.1, with our DFT code for the band gap and the permittivities, and pydefect 0.10.1 for the correction", "known_error": "This sort of defect wasn't checked systematically, but donors' levels deeper than 0.1 eV were 0.4 eV from measured ones on average, and anion vacancies' 0.2 eV; those tests had no larger supercell and no relaxation in the hybrid."}, "notes": ["An element's sites are numbered in the order in which the structure lists them.", "The remaining notes are on the crystal's structure and ground state.", "In an intermetallic compound, boride, carbide or silicide of a transition metal, the gap in r²SCAN can be too wide as well as too narrow."], "caution": "Some of these results are doubtful; see the notes after them.", "values": {}, "structure": {"cell": {"a": 9.815, "b": 7.704, "c": 7.755}, "sites": [["Fe", "8d", 0.2168, 0, 0], ["Fe", "8f", 0, 0.1932, 0.1878], ["Si", "16g", 0.1267, 0.0444, 0.727], ["Si", "16g", 0.1282, 0.2265, 0.4506]], "relaxed_in": "r²SCAN", "starting_structure": "a measured one from the Crystallography Open Database"}, "ground_state": {"method": "r²SCAN", "program": "our DFT code", "energy_above_hull_meV_per_atom": 0, "magnetic_order": "none"}, "notes_on_the_results": {"notes": ["Charges from +2 to −4 were calculated, in a supercell of 72 atoms whose images lie 9.8 Å apart. There, at one mean-value k-point, away from Γ, VASP relaxed 34 defect structures with PBEsol, and then, with r²SCAN, the best at each charge that the defect held. A relaxation stops, often at its first step in the second functional, once it is predicted to gain under 4 meV more in the first or 8 meV in the second, and that gain is counted. One that runs out of steps may have up to 50 meV left. The size correction (after Kumagai and Oba) uses a static permittivity of 38 to 40 by axis. Each of two sites of Si had its own search through the charges. The numbers here are for the site Si2, on which the defect costs least in r²SCAN, to within 0.1 eV, in mid-gap.", "VASP then relaxed the perfect cell and five of the defect's structures in DD-RSH-CAM, on the same lattice. The perfect cell's atoms moved by up to 0.04 Å, which gained 0.20 eV, and the defect's structures were given the same moves beforehand. The valence-band top is the perfect cell's highest level, moved by r²SCAN's step from its k-point to the true top. The gap of 1.50 eV is DD-RSH-CAM's by our DFT code on r²SCAN's structure, plus the 0.03 eV by which relaxing widened it at the cell's k-point. DD-RSH-CAM's share of exact exchange falls from 100% at short range to 5% at long range, which is the inverse of the crystal's electronic permittivity, and is half way between at 0.3 Å. Where a band edge is made of d levels whose shell isn't full, DD-RSH-CAM's gap can be far too wide: by 1 to 3 eV in the monoxides from MnO to NiO (Liu et al., 2020, J. Phys.: Condens. Matter 32, 015502). In our tests it is 0.7 eV too wide in TiO₂, whose shell is empty, and in LiCoO₂, whose cobalt has no moment, it is 6.5 eV where HSE06 gives 4.2.", "With r²SCAN, VASP also relaxed the states that are stable or nearly so in a larger supercell, of 144 atoms whose images lie 12.5 Å apart, and corrected them likewise. That changed their energies by +0.01 eV at 0, +0.01 eV at −1, +0.02 eV at −2, −0.02 eV at −3 and −0.07 eV at −4. DD-RSH-CAM wasn't run in that cell, and its energies at those charges are given the same changes.", "Its levels in DD-RSH-CAM aren't settled, since not every run finished soundly.", "Counting from the valence-band top, the study from r²SCAN's energies, in HSE06's gap of 1.6 eV, has (0/−1) at 0.27 eV; (−1/−2) at 0.69 eV; (−2/−3) at 0.91 eV; (−3/−4) at 0.92 eV. That puts (0/−1) 1.33 eV, (−1/−2) 0.91 eV, (−2/−3) 0.68 eV and (−3/−4) 0.67 eV below HSE06's conduction-band bottom. Not all of that study's levels are settled.", "These further numbers aren't settled. By DD-RSH-CAM's own states, at 0 and −4, (0/−4) lies 0.52 eV above the valence-band top."]}, "run_times": {"this_property": ["Our DFT code, r²SCAN DFPT permittivity and Born charges with their ground state (24 atoms, 72 k-points, further k-points of its own for the field's response): 58 s on 16 vCPUs (AMD EPYC).", "Our DFT code, RPA@r²SCAN dielectric matrix at one q-point with its ground state (24 atoms, 2 k-points, 1,223 empty bands, 150 eV screening cutoff): 47 s on 16 vCPUs (AMD EPYC).", "Our DFT code, DD-RSH-CAM single point (24 atoms, 64 k-points): 4.8 min on 16 vCPUs (AMD EPYC).", "Our DFT code, DD-RSH-CAM's screened stand-in single point with band energies (24 atoms, 64 k-points, bands at 4 k-points): 4.9 min on 16 vCPUs (AMD EPYC).", "Our DFT code, r²SCAN single point (24 atoms, 36 k-points): 13 s on 4 vCPUs (AMD EPYC).", "Our DFT code, HSE06 single point with band energies (24 atoms, 64 k-points, bands at 4 k-points): 3.9 min on 16 vCPUs (AMD EPYC).", "Our DFT code, r²SCAN single point with band energies (24 atoms, 64 k-points, bands at 4 k-points): 18 s on 4 vCPUs (AMD EPYC).", "Our DFT code, r²SCAN DFPT Γ-point phonons, permittivity and Born charges with their ground state (24 atoms, 72 k-points, further k-points of its own for the field's response): 91 s on 16 vCPUs (AMD EPYC).", "pydefect, finite-size charge corrections, 46 runs: 1 to 3 s each on 4 vCPUs, summing to 90 s.", "Its runs, timed or not, include those on the perfect crystal, and the semilocal search for the defect's structures."]}}